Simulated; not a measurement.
{"formula": "In2Pa2Se5", "space_group": "Cmce", "property": "Bader charges", "method": {"name": "r²SCAN+rVV10, with Bader's analysis of the density", "program": "our DFT code", "known_error": "In our tests on over 100 crystals, our DFT code's and VASP's mean charges of an element differed by 0.01 e in the median, and by about 0.3 e at most, in perchlorates, where our DFT code's match a calculation with all the electrons."}, "notes": ["A Bader charge is not an oxidation state: in a salt it's usually smaller, and in an alloy it also counts how the atoms share the space.", "Our own script averages the atoms' charges, and gives any maximum of the density on a bond between two like atoms of a non-metal or metalloid to those atoms.", "The values leave out spin–orbit coupling.", "The remaining notes are on the crystal's structure and ground state.", "Few compounds of Pa have been made, so a missing competing phase is likelier than usual.", "A partly filled 5f shell has several states in r²SCAN, and a calculation can end in one that is up to 0.1 eV per atom above the lowest, with another gap and another ranking of the magnetic orders.", "r²SCAN puts the filled 5f levels of protactinium too high and the empty ones too low, so the real gap may be much wider than r²SCAN's.", "The ground state's band edges weren't searched for again with spin–orbit coupling, so its gap with that may be too wide. The ground state's two gaps alone don't show whether spin–orbit coupling has inverted the bands.", "With spin–orbit coupling a gap in r²SCAN+rVV10 is usually too narrow, unless the bands are inverted, so it needn't be nearer the real one than the gap without.", "r²SCAN+rVV10 can choose the wrong magnetic order, or give one to a crystal that really has none."], "caution": "The crystal's structure or ground state is in some doubt; see the notes after the results.", "structure": {"cell": {"a": 15.834, "b": 7.898, "c": 7.883}, "sites": [["In", "8d", 0.2006, 0, 0], ["Pa", "8f", 0, 0.1588, 0.3502], ["Se", "4a", 0, 0, 0], ["Se", "16g", 0.1171, 0.1496, 0.6498]], "relaxed_in": "r²SCAN+rVV10", "starting_structure": "a calculated one from the Alexandria database"}, "values": {"mean_charges_e": {"In": 0.66, "Pa": 1.98, "Se": -1.06}, "mean_basin_volumes_Å3": {"In": 29.1, "Pa": 20.3, "Se": 29.5}}, "ground_state": {"method": "r²SCAN+rVV10", "program": "our DFT code", "energy_above_hull_meV_per_atom": 69, "magnetic_order": "antiferromagnetic", "kind_of_order_is_decided_in_this_method": false}, "notes_on_the_results": {"notes": ["The remaining notes are on the crystal's structure and ground state.", "The ground state's moments on protactinium are the spins alone, without the orbital moments that spin–orbit coupling brings. The real moments on protactinium, and their order, may be quite different, or they may vanish.", "The magnetic order is undecided, since the lowest states are too close to rank with confidence."]}, "run_times": {"this_property": ["Our DFT code, r²SCAN+rVV10 single point with Bader charges (36 atoms, 48 k-points, spin-polarised): 17 min on 32 vCPUs (Intel Xeon)."]}}